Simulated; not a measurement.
{"formula": "ZnNiVO4", "space_group": "C222_1", "property": "orbital make-up of the electronic states", "method": {"name": "r²SCAN+U (U = 2.4 eV on Ni and 1 eV on V), with Löwdin's projections of the states", "program": "our DFT code", "known_error": "In our tests on eleven compounds of Cr to Ni, VASP's U, which acts on other orbitals than our DFT code's, gave the d states 1 to 9 points more of the valence edge, in one made the lowest empty state another band's, and moved the d states' centre up by up to 0.4 eV and the anion's p down by up to 0.6 in the five where those were compared, while another choice of orbitals often changes a share by 10 to 60% of itself."}, "notes": ["Our DFT code projects the states on free atoms' orbitals, made orthogonal by Löwdin's method, and our own script averages over energy, so counts and shares are approximate.", "A shell's centre is the mean energy of the middle 80% of its filled states, over all its element's atoms, and its marks are the means around their 10% and 90% points. Its count includes its share of the bonds, so a formally empty shell has one too.", "What a shell has below the lowest energy that is counted, as in the 2s bands of N, O and F, is left out, so its count can be short.", "In our tests against measurement (in arXiv:1505.05245 and arXiv:2007.11150), r²SCAN put the d states of Zn and Cd 1.6 to 3.2 eV too high.", "Energies are from the valence-band top, and states are counted down to −12 eV, or −17 for Zn 3d. A shell may have gaps between its marks, so its centre is a mean and needn't be a level. Weight in a distant band can pull a mark far out, and the centre too.", "The U lowers the filled states of the shell that it acts on and raises the empty ones, so these figures depend on its size.", "The shares of the highest filled and the lowest empty state are means over any states that are degenerate with them. Those within 0.3 eV can differ, since a flatter band nearby can outweigh that state.", "The rest of the states lies in shells that aren't named, such as most elements' outer s, or in no orbital, as between the atoms. Most metals' empty p shells aren't projected on, so their neighbours' counts and shares take in part of that weight.", "The remaining notes are on the crystal's structure and ground state.", "In our tests on oxides, the gap in r²SCAN with a U missed measured ones by 0.5 eV on average, and was about as often too wide as too narrow.", "r²SCAN+U can choose the wrong magnetic order, or give one to a crystal that really has none."], "caution": "The crystal's structure or ground state is in some doubt; see the notes after the results.", "structure": {"cell": {"a": 8.218, "b": 8.427, "c": 8.386}, "sites": [["Zn", "4a", 0.2495, 0, 0], ["Zn", "4b", 0, 0.2509, 0.25], ["Ni", "8c", 0.1263, 0.1264, 0.626], ["V", "8c", 0.1287, 0.3704, 0.8773], ["O", "8c", 0.1083, 0.3722, 0.6398], ["O", "8c", 0.122, 0.1441, 0.8691], ["O", "8c", 0.121, 0.3893, 0.1067], ["O", "8c", 0.1475, 0.1172, 0.3753]], "relaxed_in": "r²SCAN+U (U = 2.4 eV on Ni and 1 eV on V)", "starting_structure": "a guess, made by putting other elements into another crystal's structure, and relaxing or resizing it with learned potentials"}, "values": {"filled_shells": {"Zn 3d": {"electrons_per_atom": 9.9, "centre_eV": -5.32, "lower_mark_eV": -6.4, "upper_mark_eV": -3.1}, "Ni 3d": {"electrons_per_atom": 8.2, "centre_eV": -3.15, "lower_mark_eV": -5.9, "upper_mark_eV": -1.4}, "V 3d": {"electrons_per_atom": 2.9, "centre_eV": -3.49, "lower_mark_eV": -6.4, "upper_mark_eV": -0.1}, "O 2p": {"electrons_per_atom": 5.1, "centre_eV": -3.9, "lower_mark_eV": -6.4, "upper_mark_eV": -1.4}}, "shares_within_0.3_eV_of_the_valence_band_top_percent": {"V 3d": 66, "O 2p": 27, "Ni 3d": 2, "Zn 3d": 1, "the rest": 4}, "shares_within_0.3_eV_of_the_conduction_band_bottom_percent": {"V 3d": 78, "O 2p": 17, "Ni 3d": 2, "the rest": 4}, "shares_of_the_highest_filled_state_percent": {"V 3d": 69, "O 2p": 25, "Ni 3d": 1, "Zn 3d": 1, "the rest": 3}, "shares_of_the_lowest_empty_state_percent": {"V 3d": 80, "O 2p": 14, "Ni 3d": 2, "the rest": 4}}, "ground_state": {"method": "r²SCAN+U", "program": "our DFT code", "energy_above_hull_meV_per_atom": 0, "magnetic_order": "antiferromagnetic"}, "notes_on_the_results": {"notes": ["The remaining notes are on the crystal's structure and ground state.", "The electrons with a U may settle in several states, and this is the lowest that a search found in this cell."]}, "run_times": {"this_property": ["Our DFT code, r²SCAN+U single point with density of states (56 atoms, 3×3×3 k-mesh, 7×7×7 k-mesh for the density of states, spin-polarised): 8.0 min on 16 vCPUs (AMD EPYC)."]}}